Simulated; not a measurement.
{"formula": "CrPt5P", "space_group": "P4/mmm", "property": "magnetic ground state among collinear orders", "method": {"name": "r²SCAN", "program": "dft", "known_error": "On metals of V to Ni other than oxides and halides in our tests, it told rightly whether a magnet has a net moment or is an antiferromagnet in 82 of 96, made strong magnets' net moments 14% too large on average, and gave moments to 13 of 22 that have no magnetic order. Its competing phases and elements may have used any of our builds. Put on one zero, their energies agreed within 0.13 meV per atom in nine of ten, but about one magnetic run in fifty ended in another state."}, "notes": ["The moments are spins alone, and a site's is that within a sphere whose radius is about 0.4 of its atom's shortest bond.", "The values with spin–orbit coupling rest on a further run, with no atom moved and the spins started along c. All the others leave it out.", "The polarisation is averaged over about 0.1 eV.", "Moments that are too large can reverse the polarisation's sign, as they do in iron.", "In our tests r²SCAN made most magnetic metals' net moments too large, a few by over half. A weak moment can be several times too large, and even a large one may not be real."], "caution": "Some of these results are doubtful; see the notes after them.", "structure": {"cell": {"a": 3.902, "c": 6.931}, "sites": [["Cr", "1a", 0, 0, 0], ["Pt", "1c", 0.5, 0.5, 0], ["Pt", "4i", 0, 0.5, 0.2909], ["P", "1d", 0.5, 0.5, 0.5]], "relaxed_in": "r²SCAN", "starting_structure": "a calculated one from the Open Quantum Materials Database"}, "values": {"magnetic_order": "ferromagnetic", "kind_of_order_is_decided_in_this_method": true, "net_moment_μB_per_formula_unit": 3.43, "magnetisation_T": 0.38, "site_moments_μB": {"Cr": 3.32}, "spin_polarisation_at_fermi_level_percent": 76, "with_spin_orbit": {"sizes_of_spin_moments_μB": {"Cr": 3.32}, "net_spin_moment_μB_per_formula_unit": 3.45}, "without_it_on_the_same_k_points": {"sizes_of_spin_moments_μB": {"Cr": 3.33}, "net_spin_moment_μB_per_formula_unit": 3.47}, "list_of_orders": [{"order": "parallel spins", "energy_meV_per_magnetic_atom": 0}, {"order": "spins opposed in none of the Cr–Cr pairs at 3.90 Å and half at 6.92 Å", "energy_meV_per_magnetic_atom": 20}, {"order": "spins opposed in none of the Cr–Cr pairs at 3.90 Å and all at 6.92 Å", "energy_meV_per_magnetic_atom": 51}, {"order": "spins opposed in all of the Cr–Cr pairs at 3.90 Å and all at 6.92 Å", "energy_meV_per_magnetic_atom": 54}]}, "ground_state": {"method": "r²SCAN", "program": "dft", "energy_above_hull_meV_per_atom": 0}, "notes_on_the_results": {"notes": ["By their coarse meshes of k-points, the list's energies can be several meV off.", "This is the lowest state found from seven collinear starts. The list's distances and energies, per Cr, are from rougher runs with fewer k-points, on the structure relaxed from parallel spins. With the full k-points, and relaxed only where that promised a gain, the best other state lies 17.6 meV per Cr higher. The best other state turns over less often than the simplest orders do, as with two layers up and two down, or unevenly, as with one spin in four. Against parallel spins, the lowest of the simplest lies at +54 meV per Cr in the rougher runs. The list leaves out further states, from +63 up."]}}